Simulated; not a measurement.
{"formula": "Rb2CaSi4O10", "space_group": "P-1", "property": "band gap", "method": {"name": "HSE06, without phonons or spin–orbit coupling, but for the values that name the coupling", "program": "dft"}, "notes": ["HSE06's band edges were sought on its k-mesh, at points where the ground state's bands lie at or near their edges, and where its own levels pointed to a narrower gap. So a place that symmetry doesn't fix is usually taken from those bands, and is only rough.", "Coordinates of k are in the reciprocal axes of the conventional cell."], "values": {"band_gap_eV": 6.04, "gap_type": "indirect", "valence_top_at": "near k = (0.22, −0.5, 0.5)", "conduction_bottom_at": "Γ", "least_direct_gap_eV": 6.1, "least_direct_gap_at": "Γ", "band_gap_with_spin_orbit_eV": 6.04}, "structure": {"cell": {"a": 7.138, "b": 8.611, "c": 10.363, "alpha": 106.23, "beta": 100.26, "gamma": 110.84}, "sites": [["Rb", "2i", 0.1541, 0.3214, 0.4944], ["Rb", "2i", 0.2078, 0.656, 0.924], ["Ca", "2i", 0.2471, 0.1963, 0.0908], ["Si", "2i", 0.123, 0.8875, 0.2431], ["Si", "2i", 0.2978, 0.6246, 0.3076], ["Si", "2i", 0.3096, 0.1396, 0.7512], ["Si", "2i", 0.4273, 0.822, 0.6366], ["O", "2i", 0.0706, 0.1245, 0.6892], ["O", "2i", 0.0812, 0.9133, 0.096], ["O", "2i", 0.1547, 0.7036, 0.2257], ["O", "2i", 0.193, 0.414, 0.2342], ["O", "2i", 0.2947, 0.9418, 0.6674], ["O", "2i", 0.2984, 0.6814, 0.4725], ["O", "2i", 0.3357, 0.0531, 0.3632], ["O", "2i", 0.3866, 0.2026, 0.9167], ["O", "2i", 0.4381, 0.7195, 0.7402], ["O", "2i", 0.4591, 0.2797, 0.6921]], "relaxed_in": "r²SCAN", "starting_structure": "a guess, made by putting other elements into another crystal's structure, and relaxing or resizing it with learned potentials"}, "ground_state": {"method": "r²SCAN", "program": "dft", "energy_above_hull_meV_per_atom": 0, "band_gap_eV": 4.95, "magnetic_order": "none"}, "notes_on_the_results": {"notes": ["Spin–orbit coupling doesn't change the gap in r²SCAN on this structure, and so is taken not to change HSE06's."], "on_the_method": {"known_error": "In our tests on 19 crystals other than halides to which it gave over 6 eV, HSE06 missed the measured gap, mostly an edge of absorption, by 0.65 eV on average, and was usually too narrow."}}, "run_times": {"this_property": ["HSE06 single point with band energies (34 atoms, 12 k-points, bands at 7 k-points): 44 s on 16 vCPUs (Intel Xeon).", "r²SCAN+SOC single point with band energies (34 atoms, 24 k-points, with a search for the band edges over many further k-points): 83 s on 16 vCPUs (Intel Xeon).", "Together these used 34 vCPU-minutes.", "Of these, the runs added for a study of the band edges with spin–orbit coupling (methods run: r²SCAN+SOC) used 22 vCPU-minutes.", "A calculation may also rest on runs that weren't added for it."]}}